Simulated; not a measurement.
{"formula": "Li2Cr(PO4)2", "space_group": "Cc", "property": "orbital make-up of the electronic states", "method": {"name": "r²SCAN+U (U = 1 eV on Cr), with Löwdin's projections of the states", "program": "our DFT code", "known_error": "In our tests on eleven compounds of Cr to Ni, VASP's U, which acts on other orbitals than our DFT code's, gave the d states 1 to 9 points more of the valence edge, in one made the lowest empty state another band's, and moved the d states' centre up by up to 0.4 eV and the anion's p down by up to 0.6 in the five where those were compared, while another choice of orbitals often changes a share by 10 to 60% of itself."}, "notes": ["Our DFT code projects the states on free atoms' orbitals, made orthogonal by Löwdin's method, and our own script averages over energy, so counts and shares are approximate.", "A shell's centre is the mean energy of the middle 80% of its filled states, over all its element's atoms, and its marks are the means around their 10% and 90% points. Its count includes its share of the bonds, so a formally empty shell has one too.", "What a shell has below the lowest energy that is counted, as in the 2s bands of N, O and F, is left out, so its count can be short.", "Energies are from the valence-band top, and states are counted down to −12 eV. A shell may have gaps between its marks, so its centre is a mean and needn't be a level. Weight in a distant band can pull a mark far out, and the centre too.", "The U lowers the filled states of the shell that it acts on and raises the empty ones, so these figures depend on its size.", "The shares of the highest filled and the lowest empty state are means over any states that are degenerate with them. Those within 0.3 eV can differ, since a flatter band nearby can outweigh that state.", "The rest of the states lies in shells that aren't named, such as most elements' outer s, or in no orbital, as between the atoms. Most metals' empty p shells aren't projected on, so their neighbours' counts and shares take in part of that weight.", "The remaining notes are on the crystal's structure and ground state.", "r²SCAN+U can choose the wrong magnetic order, or give one to a crystal that really has none."], "caution": "The crystal's structure or ground state is in some doubt; see the notes after the results.", "structure": {"cell": {"a": 8.803, "b": 4.687, "c": 15.284, "beta": 98.74}, "sites": [["Li", "4a", 0, 0.177, 0], ["Li", "4a", 0.1789, 0.2183, 0.3821], ["Cr", "4a", 0.1302, 0.2898, 0.1924], ["P", "4a", 0.2798, 0.1902, 0.5892], ["P", "4a", 0.4842, 0.2676, 0.295], ["O", "4a", 0.0265, 0.0363, 0.722], ["O", "4a", 0.0315, 0.0993, 0.885], ["O", "4a", 0.0757, 0.4834, 0.2914], ["O", "4a", 0.1749, 0.0747, 0.0906], ["O", "4a", 0.2367, 0.4021, 0.6585], ["O", "4a", 0.2658, 0.3165, 0.4975], ["O", "4a", 0.3127, 0.1845, 0.278], ["O", "4a", 0.4482, 0.0919, 0.6147]], "relaxed_in": "r²SCAN+U (U = 1 eV on Cr)", "starting_structure": "a calculated one from the Alexandria database"}, "values": {"filled_shells": {"Cr 3d": {"electrons_per_atom": 3.9, "centre_eV": -3.42, "lower_mark_eV": -7.0, "upper_mark_eV": -0.6}, "P 3p": {"electrons_per_atom": 1.0, "centre_eV": -5.5, "lower_mark_eV": -6.9, "upper_mark_eV": -2.6}, "O 2p": {"electrons_per_atom": 5.0, "centre_eV": -3.3, "lower_mark_eV": -6.9, "upper_mark_eV": -1.0}}, "shares_within_0.3_eV_of_the_valence_band_top_percent": {"O 2p": 62, "Cr 3d": 34, "the rest": 4}, "shares_within_0.3_eV_of_the_conduction_band_bottom_percent": {"Cr 3d": 57, "O 2p": 38, "P 3p": 1, "the rest": 4}, "shares_of_the_highest_filled_state_percent": {"O 2p": 61, "Cr 3d": 35, "the rest": 4}, "shares_of_the_lowest_empty_state_percent": {"Cr 3d": 61, "O 2p": 32, "P 3p": 2, "the rest": 4}, "other_spins_edge_below_the_valence_band_top_eV": 0.61, "other_spins_edge_above_the_conduction_band_bottom_eV": 2.1, "top_and_bottom_have_opposite_spins": false}, "ground_state": {"method": "r²SCAN+U", "program": "our DFT code", "energy_above_hull_meV_per_atom": 52, "magnetic_order": "ferromagnetic", "kind_of_order_is_decided_in_this_method": false}, "notes_on_the_results": {"notes": ["The remaining notes are on the crystal's structure and ground state.", "The magnetic order is undecided, since the lowest states are too close to rank with confidence.", "The electrons with a U may settle in several states, and this is the lowest that a search found in this cell.", "In our tests on oxides of tetravalent or pentavalent Cr, so narrow a gap in r²SCAN with a U was typically a quarter of HSE06's. So it may be several times too narrow, though the only one that we could set against measurement was too wide."]}, "run_times": {"this_property": ["Our DFT code, r²SCAN+U single point with density of states (26 atoms, 147 k-points, 784-point k-mesh for the density of states, spin-polarised): 5.3 min on 16 vCPUs (Intel Xeon)."]}}